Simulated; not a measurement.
{"formula": "ZrGeO4", "space_group": "I4_1/a", "property": "infrared spectrum", "method": {"name": "r²SCAN, from the harmonic vibrations at Γ and the Born charges", "program": "dft", "known_error": "In our tests of r²SCAN on 200 measured infrared and Raman lines of 41 crystals, half of the frequencies were within 1.6% and nine in ten within 7%, soft ones worst, but no intensity was compared with a measurement."}, "notes": ["By symmetry, the optical modes are 3Ag + 5Bg + 5Eg, seen in Raman spectra alone; 4Au + 4Eu, seen in infrared spectra alone; and 3Bu, seen in neither.", "The lines are at their harmonic, transverse frequencies. Stability away from Γ wasn't calculated. Only some are described one by one, mostly the strongest. Intensities are areas, averaged over directions and for a mole of the formula as it's written. A relative one has the largest as 100, and is null where symmetry forbids the line. Brackets give the direction of the field that is absorbed. Only the main shares of the kinetic energy are given. A line with no motion named may still stretch bonds.", "The remaining notes are on the crystal's structure and ground state.", "The gap in r²SCAN is typically 20 to 30% too narrow, by our tests."], "structure": {"origin_choice": 2, "cell": {"a": 4.873, "c": 10.594}, "sites": [["Zr", "4a", 0, 0.25, 0.125], ["Ge", "4b", 0, 0.25, 0.625], ["O", "16f", 0.1721, 0.0165, 0.2934]], "relaxed_in": "r²SCAN", "starting_structure": "a measured one from the Crystallography Open Database"}, "values": {"infrared_active_lines": 8, "strongest_line_cm-1": 686, "its_intensity_km_per_mol": 1595, "total_intensity_km_per_mol": 5671, "highest_polar_longitudinal_frequency_cm-1": 832, "lines": [{"frequency_cm-1": 169, "symmetry": "Bg", "relative_intensity": null, "raman_active": true, "kinetic_energy": "Ge 61%, Zr 29%"}, {"frequency_cm-1": 207, "symmetry": "Eu (⊥ c)", "relative_intensity": 56, "raman_active": false, "kinetic_energy": "O 87%"}, {"frequency_cm-1": 287, "symmetry": "Au (∥ c)", "relative_intensity": 50, "raman_active": false, "kinetic_energy": "O 72%, Zr 28%"}, {"frequency_cm-1": 291, "symmetry": "Eu (⊥ c)", "relative_intensity": 19, "raman_active": false, "kinetic_energy": "Zr 45%, Ge 39%, O 16%"}, {"frequency_cm-1": 428, "symmetry": "Eu (⊥ c)", "relative_intensity": 78, "raman_active": false, "kinetic_energy": "O 85%", "motion": "turns GeO₄ groups"}, {"frequency_cm-1": 514, "symmetry": "Au (∥ c)", "relative_intensity": 44, "raman_active": false, "kinetic_energy": "O 89%", "motion": "bends GeO₄ groups"}, {"frequency_cm-1": 686, "symmetry": "Eu (⊥ c)", "relative_intensity": 100, "raman_active": false, "kinetic_energy": "O 84%, Ge 16%", "motion": "stretches Ge–O antisymmetrically"}, {"frequency_cm-1": 689, "symmetry": "Au (∥ c)", "relative_intensity": 8, "raman_active": false, "kinetic_energy": "O 94%", "motion": "stretches Ge–O antisymmetrically"}, {"frequency_cm-1": 794, "symmetry": "Ag", "relative_intensity": null, "raman_active": true, "kinetic_energy": "O 100%", "motion": "stretches Ge–O symmetrically"}], "all_absorbing_lines_cm-1": [190, 207, 287, 291, 428, 514, 686, 689], "their_relative_intensities": [0, 56, 50, 19, 78, 44, 100, 8]}, "measured": ["The measured highest Raman-active phonon that isn't an LO mode is 802 cm⁻¹, by Raman spectroscopy (quoted by Shwetha et al., The Journal of Physical Chemistry C, 2014).", "A measured frequency includes anharmonicity, which a harmonic one leaves out, and a mode that the measurement doesn't see can lie higher."], "ground_state": {"method": "r²SCAN", "program": "dft", "energy_above_hull_meV_per_atom": 0, "magnetic_order": "none"}, "notes_on_the_results": {"notes": ["The Born charges, as means over directions and each element's atoms, are 5.23 for Zr, 3.98 for Ge and −2.30 for O."]}, "run_times": {"this_property": ["r²SCAN DFPT Γ-point phonons, permittivity and Born charges with their ground state (12 atoms, 75 k-points, 144-point k-mesh for the field's response in a reduced basis): 1.7 min on 16 vCPUs (AMD EPYC)."]}}